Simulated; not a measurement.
{"formula": "NbSe2", "space_group": "P-6m2", "property": "band gap", "method": {"name": "HSE06, without phonons or spin–orbit coupling", "program": "dft", "known_error": "In our tests HSE06 left no gap in two magnets that are measured to have one of about 1 eV or more."}, "notes": ["The calculation keeps the crystal's symmetry, so it could miss a gap that needs orbitals or charges to order, or atoms to pair.", "Spin–orbit coupling, which is left out, can open a gap in a partly filled 4d or 5d shell.", "An atomic sphere holds only a third to three quarters of a 4d or 5d ion's spin.", "The remaining notes are on the crystal's structure and ground state.", "A crystal with this formula and space group has been made, but this one began from another, predicted structure, and needn't have the same arrangement of atoms.", "r²SCAN+rVV10 can give a metal moments that are too large, or that the real one lacks, and can choose the wrong order."], "caution": "Some of these results are doubtful; see the notes after them.", "structure": {"cell": {"a": 3.481, "c": 25.334}, "sites": [["Nb", "1a", 0, 0, 0], ["Nb", "1d", "1/3", "2/3", 0.5], ["Nb", "2g", 0, 0, 0.2489], ["Se", "2h", "1/3", "2/3", 0.0656], ["Se", "2h", "1/3", "2/3", 0.3141], ["Se", "2i", "2/3", "1/3", 0.1839], ["Se", "2i", "2/3", "1/3", 0.4343]], "relaxed_in": "r²SCAN+rVV10", "starting_structure": "a calculated one from the Alexandria database"}, "values": {"band_gap_eV": 0.0, "sizes_of_the_largest_moments_within_atomic_spheres_μB": {"Nb": 0.58}}, "measured": ["Measured: band gap 0 eV (a metal, no gap)."], "ground_state": {"method": "r²SCAN+rVV10", "program": "dft", "energy_above_hull_meV_per_atom": 22, "band_gap_eV": 0.0, "magnetic_order": "ferrimagnetic", "kind_of_order_is_decided_in_this_method": false}, "notes_on_the_results": {"notes": ["Neither spin has a gap at the Fermi level in HSE06.", "HSE06's run for the gap ends with other moments than the ground state's: the moment on one Nb goes from 0.07 to 0.47 μB.", "The remaining notes are on the crystal's structure and ground state.", "The crystal lies 22 meV per atom above another structure of this formula, a measured one (COD 1539310) in space group P6_3/mmc.", "The magnetic order is undecided, since the lowest states are too close to rank with confidence."]}, "run_times": {"this_property": ["HSE06 single point with band energies (12 atoms, 128 k-points, bands at 6 k-points, spin-polarised): 4.5 min on 16 vCPUs (Intel Xeon).", "HSE06 single point with band energies (12 atoms, 128 k-points, bands at 6 k-points, spin-polarised): 4.5 min on 32 vCPUs (Intel Xeon).", "PBEsol+U single point, 4 runs (12 atoms, 25 k-points, spin-polarised): 21 s to 3.2 min each on 4 vCPUs (Intel Xeon), summing to 5.6 min.", "PBEsol+U search for the lowest filling of the orbitals (12 atoms, 25 k-points, spin-polarised, light settings): 3.3 min on 4 vCPUs (Intel Xeon).", "PBEsol+U single point (12 atoms, 25 k-points, spin-polarised): 14 s on 4 vCPUs (Intel Xeon).", "Together these used 4.2 vCPU-hours."]}}